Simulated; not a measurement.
{"formula": "Sn4Bi2Sb", "space_group": "R-3m", "property": "Bader charges", "method": {"name": "r²SCAN+rVV10, with Bader's analysis of the density", "program": "our DFT code", "known_error": "In our tests on over 100 crystals, our DFT code's and VASP's mean charges of an element differed by 0.01 e in the median, and by about 0.3 e at most, in perchlorates, where our DFT code's match a calculation with all the electrons."}, "notes": ["Sites are numbered by element in the order of the structure's list, and are given only where an element's atoms differ by 0.05 e or more.", "A Bader charge is not an oxidation state: in a salt it's usually smaller, and in an alloy it also counts how the atoms share the space.", "Our own script averages the atoms' charges, and gives any maximum of the density on a bond between two like atoms of a non-metal or metalloid to those atoms.", "Electrons between the atoms, as in an electride, count as an atom's unless the density has a maximum there.", "The values leave out spin–orbit coupling."], "values": {"mean_charges_e": {"Sn": 0.23, "Bi": -0.23, "Sb": -0.45}, "charges_of_unlike_sites_e": {"Sn1": 0.13, "Sn2": 0.33}, "mean_basin_volumes_Å3": {"Sn": 27.8, "Bi": 33.8, "Sb": 32.5}}, "structure": {"cell": {"a": 4.39, "c": 37.988}, "sites": [["Sn", "6c", 0, 0, 0.142], ["Sn", "6c", 0, 0, 0.2888], ["Bi", "6c", 0, 0, 0.4307], ["Sb", "3a", 0, 0, 0]], "relaxed_in": "r²SCAN+rVV10", "starting_structure": "a calculated one from the Open Quantum Materials Database"}, "ground_state": {"method": "r²SCAN+rVV10", "program": "our DFT code", "energy_above_hull_meV_per_atom": 53, "magnetic_order": "none"}, "run_times": {"this_property": ["Our DFT code, r²SCAN+rVV10 single point with Bader charges (7 atoms, 432 k-points): 18 s on 4 vCPUs (AMD EPYC)."]}}